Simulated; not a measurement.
{"material": "amorphous Ta₇₁Hf₂₁Nb₈ oxide", "family": "optical oxide films and glasses", "design": {"base": "Ta", "second": "Hf", "second_percent": 21, "third": "Nb", "third_percent": 8, "fourth": null, "fourth_percent": 0}, "nominal_atomic_percent": {"Hf": 6.19, "Nb": 2.36, "O": 70.54, "Ta": 20.91}, "method": "One cell of this glass, which learned potentials quenched from the melt and DFT then relaxed. One cell's values scatter about the glass's. Springs kept the hot anions from pairing. So fast a quench leaves more disorder than a real glass has, and the composition may really crystallise or unmix. VASP then calculated the cells in r²SCAN+rVV10 at one k-point, without spin. A cell counts as relaxed if no force is over 0.15 eV/Å. A learned potential proposes how the ions follow a strain or a field, and directions in which it slides are pinned. That can leave one cell's modulus a fifth too high. The moduli are Voigt's averages, an upper bound. Neighbours are counted within 1.32 times the cation's usual distance to its three nearest anions, and their means are over the cations. The mean bond length averages each kind of bond's median. The formation energy is from the elements' crystals and molecules, whose runs had their own cutoff and k-meshes, with no correction. The electrons' responses are plain r²SCAN's. The spectrum is of independent electrons on a finer mesh, with the empty bands raised by HSE06's shift. Tauc's line is fitted where α is 30,000 to 200,000 per cm, and no gap is given where it ends well below the cells' lowest transitions. The index is at 633 nm, from ε∞ in a finite field, with that spectrum's dispersion.", "check_against_measurements": {"summary": "Against measurements on dense films and bulk glasses of oxides and oxynitrides, this method's mean error, and its root-mean-square error in a change, were: density 1% low and 5% (45 cases); Young's modulus 18% low and 21% (29 cases); index 1% high and 3% (34 cases); dielectric constant κ 3% low and 37% (76 cases); Tauc gap 13% low and 23% (31 cases, and 1 with no value). Over amorphous materials of all sorts, they were 1% high and 2% for 50 bond lengths, and 1% high and 13% for 53 coordination numbers. No formation energy or thermal conductivity was compared.", "properties": {"density": {"bar": "met", "least_change_taken_as_resolved": "12%"}, "Young's modulus": {"bar": "missed, with an error in a change of 21% (23% among films), against a bar of 11% and 64% for predicting no change", "least_change_taken_as_resolved": "26%"}, "refractive index": {"bar": "missed, with an error in a change of 4.1% among films, against a bar of 3.5% and 19% for predicting no change", "least_change_taken_as_resolved": "7%"}, "dielectric constant κ": {"bar": "missed, with an error in a change of 37% (45% among films), against a bar of 15% and 90% for predicting no change", "least_change_taken_as_resolved": "57%"}, "Tauc gap": {"bar": "missed, with an error in a change of 23%, against a bar of 9% and 39% for predicting no change", "least_change_taken_as_resolved": "26%"}, "mean bond length": {"bar": "missed, with an error in a change of 2.7% among films, against a bar of 2% and 22% for predicting no change", "least_change_taken_as_resolved": "4%"}, "mean coordination number": {"bar": "missed, with an error in a change of 13% (15% among films), against a bar of 10% and 69% for predicting no change", "least_change_taken_as_resolved": "17%"}}}, "atoms_in_the_cell": {"Hf": 6, "Nb": 3, "O": 72, "Ta": 21}, "density_g_per_cm3": 7.503, "youngs_modulus_gpa": 76.974, "mean_coordination": 5.733, "mean_bond_length_angstrom": 1.99, "formation_energy_ev_per_atom": -3.124, "static_dielectric_constant": 17.001, "refractive_index": 2.101, "tauc_gap_ev": 4.696, "bulk_modulus_gpa": 52.455, "shear_modulus_gpa": 30.656, "electronic_dielectric_constant": 4.239, "hse06_gap_between_levels_at_gamma_ev": 4.454, "failures": [], "structure_from_the_learned_potential": {"cubic_cell_side_angstrom": 11.23, "positions_angstrom": {"Hf": [[0.107, 1.699, 2.474], [4.451, 5.907, 6.362], [7.415, 3.358, 7.075], [6.147, 1.384, 9.759], [4.681, 5.963, 1.41], [1.719, 4.443, 2.36]], "Nb": [[1.176, 7.508, 2.072], [8.548, 8.113, 6.525], [2.182, 5.396, 9.272]], "O": [[8.781, 4.224, 3.571], [5.172, 9.914, 1.418], [1.64, 2.599, 1.391], [3.77, 3.903, 6.648], [4.404, 7.452, 0.057], [8.623, 6.502, 0.733], [1.225, 0.372, 3.353], [6.917, 1.29, 7.753], [2.845, 10.48, 7.932], [5.117, 6.274, 4.531], [1.498, 8.183, 6.764], [4.517, 1.809, 8.525], [7.272, 8.369, 11.19], [8.629, 3.831, 0.718], [4.999, 0.005, 6.482], [2.413, 5.836, 6.022], [1.874, 4.689, 10.962], [6.064, 4.98, 7.307], [0.188, 1.028, 8.486], [9.181, 2.713, 8.212], [0.126, 2.674, 6.025], [8.442, 9.67, 5.601], [2.75, 6.324, 2.223], [8.759, 4.665, 6.24], [0.299, 5.852, 2.001], [6.879, 0.718, 1.892], [4.294, 0.269, 3.381], [8.915, 2.19, 5.708], [0.998, 7.614, 4.069], [8.754, 7.961, 8.41], [4.914, 2.067, 0.021], [6.585, 6.709, 9.252], [4.31, 7.951, 6.652], [0.705, 10.475, 10.566], [6.887, 0.263, 4.625], [10.774, 2.91, 10.264], [10.175, 7.366, 6.023], [0.085, 9.442, 8.329], [11.208, 3.441, 3.339], [2.354, 3.966, 4.194], [7.245, 7.147, 5.709], [1.455, 4.306, 8.007], [7.504, 9.266, 2.868], [5.748, 7.4, 2.199], [6.56, 9.498, 7.341], [1.102, 6.979, 9.25], [5.767, 5.154, 11.116], [1.388, 8.103, 0.322], [6.06, 10.762, 10.218], [5.92, 2.683, 5.876], [8.935, 0.029, 7.338], [8.887, 10.205, 0.947], [0.08, 11.186, 6.087], [10.622, 1.058, 0.66], [10.487, 8.352, 2.178], [3.929, 6.056, 8.517], [6.861, 3.537, 9.197], [2.451, 9.104, 2.535], [5.436, 9.186, 4.296], [9.006, 5.297, 9.616], [3.695, 4.073, 1.586], [9.386, 1.29, 2.789], [3.862, 4.009, 9.739], [2.308, 1.613, 10.337], [2.613, 1.866, 6.06], [8.166, 6.91, 3.078], [6.325, 4.871, 2.327], [0.15, 5.008, 5.496], [2.507, 10.017, 5.372], [8.123, 1.631, 10.657], [4.577, 8.999, 9.281], [9.882, 8.2, 10.679]], "Ta": [[5.526, 5.08, 9.287], [6.037, 10.688, 3.081], [8.737, 8.326, 1.653], [8.285, 7.024, 9.979], [9.882, 3.788, 5.045], [6.356, 7.587, 3.934], [3.324, 2.986, 0.055], [8.613, 0.756, 1.168], [2.695, 10.529, 3.631], [7.177, 11.07, 6.447], [10.227, 1.298, 6.994], [0.328, 8.628, 10.044], [0.776, 6.866, 5.672], [8.079, 5.087, 2.076], [5.472, 9.014, 11.06], [4.568, 9.511, 7.532], [1.307, 10.054, 6.981], [4.417, 1.909, 6.705], [1.914, 3.73, 5.982], [0.546, 1.122, 10.314], [9.023, 3.408, 10.057]]}}, "structure_relaxed_by_dft": {"cubic_cell_side_angstrom": 11.173, "positions_angstrom": {"Hf": [[0.115, 1.389, 2.594], [4.425, 5.911, 6.145], [7.436, 3.338, 7.054], [6.217, 1.291, 9.695], [4.441, 5.951, 1.511], [1.533, 4.23, 2.285]], "Nb": [[1.051, 7.393, 2.19], [8.385, 8.108, 6.421], [2.226, 5.492, 9.15]], "O": [[8.641, 4.166, 3.569], [5.036, 10.004, 1.403], [1.317, 2.416, 1.281], [3.804, 3.904, 6.451], [4.105, 7.452, 0.117], [8.637, 6.491, 0.772], [1.438, 0.058, 3.208], [7.026, 1.29, 7.746], [3.016, 10.3, 7.988], [4.904, 6.29, 4.189], [1.455, 8.098, 6.777], [4.607, 1.732, 8.429], [7.257, 8.36, 11.131], [8.525, 3.802, 0.742], [5.112, 11.16, 6.451], [2.409, 5.836, 5.8], [2.031, 4.733, 10.86], [6.036, 5.032, 7.188], [0.279, 1.159, 8.689], [9.219, 2.752, 8.221], [0.12, 2.688, 6.093], [8.569, 9.678, 5.522], [2.559, 6.119, 2.323], [8.717, 4.628, 6.182], [0.143, 5.721, 2.072], [6.793, 0.924, 1.816], [4.279, 0.46, 3.408], [8.888, 2.085, 5.767], [0.729, 7.702, 4.126], [8.497, 7.857, 8.313], [5.16, 2.231, 11.114], [6.559, 6.394, 9.64], [4.432, 7.948, 6.488], [0.918, 10.55, 10.649], [6.906, 0.278, 4.552], [10.803, 2.996, 10.368], [10.011, 7.237, 6.125], [0.181, 9.517, 8.37], [11.057, 3.188, 3.373], [2.231, 3.761, 4.112], [7.012, 7.267, 5.512], [1.377, 4.531, 7.846], [7.322, 9.28, 2.91], [5.714, 7.493, 1.914], [6.721, 9.474, 7.21], [1.229, 7.12, 9.297], [4.912, 4.927, 11.002], [1.276, 8.071, 0.494], [5.888, 10.65, 10.19], [5.974, 2.653, 5.849], [9.031, 0.001, 7.402], [8.696, 10.172, 0.954], [0.257, 0.026, 6.18], [10.529, 0.978, 0.729], [10.332, 8.343, 2.185], [3.919, 6.121, 8.308], [6.843, 3.573, 9.134], [2.581, 8.712, 2.633], [5.054, 9.246, 4.024], [9.094, 5.301, 9.601], [3.546, 3.91, 1.694], [9.322, 1.078, 2.889], [3.748, 3.902, 9.217], [2.547, 1.763, 10.339], [2.572, 1.845, 6.173], [7.982, 6.919, 3.065], [6.223, 4.922, 2.11], [0.118, 4.956, 5.337], [2.587, 9.935, 5.382], [8.156, 1.62, 10.558], [4.882, 8.665, 9.188], [9.846, 8.249, 10.556]], "Ta": [[5.418, 4.981, 9.089], [5.965, 10.858, 2.984], [8.589, 8.317, 1.679], [8.321, 7.002, 9.966], [9.815, 3.661, 4.997], [6.136, 7.693, 3.753], [3.607, 3.219, 11.085], [8.582, 0.791, 1.18], [2.957, 10.214, 3.611], [7.32, 11.107, 6.37], [10.324, 1.301, 7.166], [0.404, 8.735, 10.088], [0.669, 6.805, 5.676], [8.008, 5.087, 2.078], [5.39, 8.856, 11.131], [4.728, 9.415, 7.529], [1.451, 9.982, 6.992], [4.432, 1.864, 6.63], [1.902, 3.72, 5.927], [0.766, 1.298, 10.532], [9.059, 3.419, 10.049]]}}, "run_times": ["melt and quench on the learned potential PET-MAD-S 1.6 (with VASP's single points, to correct its pressure), 6 runs (98 to 102 atoms): 5,171 to 11,004 s each on 4 vCPUs (AMD EPYC).", "r²SCAN+rVV10 relaxation in VASP, 6 runs (98 to 102 atoms): 442 to 2,519 s each on 16 vCPUs (AMD EPYC, Intel Xeon).", "r²SCAN response to a field in VASP, 4 runs (98 to 102 atoms): 1,923 to 3,002 s each on 16 vCPUs (AMD EPYC, Intel Xeon).", "r²SCAN+rVV10 force constants in VASP, 4 runs (98 to 102 atoms): 547 to 1,105 s each on 16 vCPUs (AMD EPYC, Intel Xeon).", "r²SCAN+rVV10 elastic constants in VASP, 6 runs (98 to 102 atoms): 913 to 1,992 s each on 16 vCPUs (AMD EPYC, Intel Xeon).", "HSE06 levels in VASP, 4 runs (98 to 102 atoms): 302 to 462 s each on 16 vCPUs (AMD EPYC, Intel Xeon).", "r²SCAN optical spectrum in VASP, 4 runs (98 to 102 atoms): 603 to 1,102 s each on 16 vCPUs (AMD EPYC, Intel Xeon)."]}